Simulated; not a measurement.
{"formula": "Ba2SnO4", "space_group": "I4/mmm", "property": "barrier to an ion's migration", "of": {"ion": "O", "charge": -2, "mechanism": "vacancy", "path": "the easiest"}, "method": {"name": "HSE06 in a supercell, on paths from nudged elastic bands in the learned potential PET-MAD", "program": "The DFT code, with UPET 0.3.1 and ASE 3.30 for the paths", "known_error": "In our tests on 21 barriers of charged defects in insulators, nearly all of them vacancies, HSE06 missed the measured one by 0.16 eV on average and was too low in 17, where r²SCAN missed by 0.13 eV."}, "notes": ["The barrier is the least energy, above the lowest form of one isolated vacancy, at which the hops that were found join into an endless path. The energy to make the vacancy, its binding to other defects, and zero-point motion are left out.", "The supercell has 63 atoms and repeats every 11.1 Å, with the crystal's lattice held. The vacancy is made by removing O²⁻, against a uniform background charge, so no polaron goes with it. The lattice is r²SCAN's, and HSE06's own could give another barrier. The potential has no notion of charge, so its own energies may be those of another charge.", "The potential's own values come from structures that the learned potential PET-MAD relaxed and DFT didn't. The potential was trained on r²SCAN, and has no notion of charge.", "HSE06 samples the supercell's whole zone with one special k-point.", "Within one search, any second potential only recalculates the energies, with no atom moved, and its figures aren't given here.", "An element's sites are numbered in the order in which the structure lists them.", "Fixed settings of the search for hops, unless a run says otherwise: BFGS relaxes the defect's forms to 0.015 eV/Å or for 150 steps, whichever comes first. A band starts with 5 to 9 images between its ends, and has springs of 1 eV/Å² and the improved tangent. FIRE moves it to 0.3 eV/Å or for 25 steps, and then, with its top image climbing and looser limits for the others, to 0.04 eV/Å or for 80 steps. A band that passes a resting place is split there. A top image that hasn't settled is then moved on its own, by BFGS. A hop is given up if its ends relax to other places, if over 0.12 eV/Å is left on its top image, or if an atom jumps over 2.2 Å between images. In a larger cell BFGS relaxes each form and saddle to 0.01 eV/Å or for 110 steps, with a saddle kept from moving along its band. Any band still running 120 minutes into the search is stopped, and so is any relaxation at 180 minutes.", "Fixed settings of DFT's correction of a hop: it takes up to 10 quasi-Newton steps, which start from the potential's force constants and move no atom over 0.2 Å. They end once the next is predicted to change the energy by under 0.02 eV, or 0.06 after the last that is allowed, and that change is added. A saddle whose first forces reach 0.15 eV/Å (rms) is also tested by a step off it, if any step is left. HSE06 takes its own such steps after the semilocal functional's, from that one's geometry and force constants wherever it has settled the cell.", "The values leave out spin–orbit coupling.", "The remaining notes are on the crystal's structure and ground state.", "The gap in r²SCAN is typically 20 to 30% too narrow, by our tests."], "caution": "Some of these results are doubtful; see the notes after them.", "values": {"barrier_eV": 0.5, "path_crosses_the_crystal": "in the ab plane", "hops_calculated_in_DFT": [{"between": "O2 and O1", "length_Å": 2.93, "direction": "in the bc plane", "saddle_above_the_lowest_form_eV": 0.5}], "energy_above_the_lowest_form_eV": {"O2": 0.0, "O1": 0.07}, "neighbours_of_the_moving_ion": {"at_the_limiting_saddle": "1 Sn at 1.95 Å and 2 Ba at 2.51 Å", "nearest_other_atom_there": "O at 2.80 Å", "nearest_Sn_there_had_they_not_moved": "1.84 Å", "nearest_Sn_when_it_is_on_its_lattice_site": "2 at 2.08 Å"}, "by_the_learned_potential_alone": {"barrier_without_size_correction_eV": null, "energies_along_the_limiting_hop_without_size_correction_eV": [0.0, 0.19, 0.61, 0.75, 0.52, 0.19, 0.04], "limiting_hop_bows_by_Å": 0.3}}, "structure": {"cell": {"a": 4.158, "c": 13.315}, "sites": [["Ba", "4e", 0, 0, 0.3539], ["Sn", "2a", 0, 0, 0], ["O", "4c", 0, 0.5, 0], ["O", "4e", 0, 0, 0.1552]], "relaxed_in": "r²SCAN", "starting_structure": "a measured one from the Crystallography Open Database"}, "ground_state": {"method": "r²SCAN", "program": "dft", "energy_above_hull_meV_per_atom": 0, "magnetic_order": "none"}, "notes_on_the_results": {"notes": ["As the potential relaxes it in this supercell, without DFT, the vacancy is lowest at O2. It is 0.04 eV higher at O1.", "The barrier isn't corrected for the strain between the defect and its periodic copies, which is often worth 0.1 eV. The potential's correction, from a cell of 252 atoms (17.6 Å), wasn't applied, since the potential is too far from HSE06 here. By a sum over point charges, the charge's interaction with its copies makes the barrier too high by about 0.5 eV divided by the static permittivity, which wasn't calculated.", "For comparison, r²SCAN by the DFT code puts the limiting saddle 0.59 eV above the same form of the vacancy, in the same supercell, where HSE06 has 0.50.", "On the vacancy and the saddle as r²SCAN had relaxed them, HSE06 found forces of 0.07 and 0.08 eV/Å (rms), so small that the gain from relaxing was only estimated.", "HSE06's barrier was sought only for the easiest path. In the semilocal functional, the easiest path takes 0.59 eV, and joining hops into one network in all three directions takes 2.09 eV, by a calculation that rests partly on structures which only the potential relaxed.", "The potential's own barrier has no value, since the top of a hop that may decide the barrier changes from 0.75 to 0.59 eV between supercells of 63 and 252 atoms. Taken as they stand, its energies give 0.75 eV in this supercell.", "The search follows a limited number of forms and hops, and can miss a lower path. Of 8 candidate hops, 5 were followed to a saddle."]}, "run_times": {"this_property": ["HSE06 single point, 4 runs: from 5 s (7 atoms, 32 k-points) to 41 s (62 atoms, 1 k-point, charged cell) on 16 vCPUs (AMD EPYC), summing to 2.1 min.", "r²SCAN single point, 8 runs: from 4 s (7 atoms, 32 k-points) to 19 s (62 atoms, 1 k-point, charged cell) on 4 vCPUs (AMD EPYC), summing to 2.2 min.", "The learned potential PET-MAD, relaxations and nudged elastic bands for a vacancy's hops (62 atoms, at least 5 paths, minima and saddles relaxed again with 251 atoms): 5.5 min on 16 vCPUs (AMD EPYC).", "The learned potential PET-MAD, finite-difference Hessian to precondition DFT's steps, 3 runs (62 atoms): 50 to 53 s each on 4 vCPUs (AMD EPYC), summing to 2.5 min.", "Together these used 2.3 vCPU-hours."]}}